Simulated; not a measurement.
{"formula": "Pt3AlB", "space_group": "R-3c", "property": "electric field gradients and quadrupole couplings", "method": {"name": "r²SCAN", "program": "dft", "known_error": "These runs use's own PAW data, which differ from the ground state's."}, "notes": ["The gradients are for atoms at rest. Vzz is the tensor's principal value of largest size. A coupling is the size of eQVzz/h, for the isotope's tabulated quadrupole moment Q (Stone, IAEA, INDC(NDS)-0833, 2021).", "Spin–orbit coupling is left out, which can move the gradients at and beside Pt. In our tests it moved some heavy elements' by next to nothing, and Bi's in Bi₂Se₃ by over half.", "We haven't compared a gradient at Pt with measurement, so the known error doesn't cover it."], "caution": "Some of these results are doubtful; see the notes after them.", "structure": {"cell": {"a": 6.412, "c": 11.482}, "sites": [["Pt", "18e", 0.3851, 0, 0.25], ["Al", "6a", 0, 0, 0.25], ["B", "6b", 0, 0, 0]], "relaxed_in": "r²SCAN", "starting_structure": "a calculated one from the Open Quantum Materials Database"}, "values": {"sites": {"Pt": {"Vzz_1e21_V_per_m2": -20.8, "asymmetry": 0.7, "Vzz_axis": "at 33° to its shortest bond (to B)"}, "Al": {"Vzz_1e21_V_per_m2": 2.69, "asymmetry": 0.0, "isotope": "27Al", "quadrupole_coupling_size_MHz": 9.53, "highest_NQR_line_MHz": 2.86}, "B": {"Vzz_1e21_V_per_m2": 1.15, "asymmetry": 0.0, "isotope": "11B", "quadrupole_coupling_size_MHz": 1.13, "highest_NQR_line_MHz": 0.563}}}, "ground_state": {"method": "r²SCAN", "program": "dft", "energy_above_hull_meV_per_atom": 6, "magnetic_order": "none"}, "notes_on_the_results": {"notes": ["By Löwdin's projections in the DFT code, Pt's d orbitals hold 8.94 electrons, and dxy + dx²−y² − (dxz + dyz)/2 − dz² is +0.12, with z along the axis of Vzz. These counts move charge from anions to cations, so they compare only between sites with like neighbours, and to about 0.03 electron. A positive imbalance makes Vzz more positive, but uneven p orbitals, which aren't counted, often outweigh it.", "The gradient at Pt is what is left of large parts that cancel.", "At Al and B, a coarser mesh of k-points may change the gradient by up to a quarter, or by 0.04 × 10²¹ V/m² where it is small.", "The remaining notes are on the crystal's structure and ground state.", "The crystal's relaxation began in space group R-3 with 10 atoms in the primitive cell, and ended within 0.03 Å of the higher symmetry of space group R-3c."]}, "run_times": {"this_property": ["r²SCAN single point with electric field gradients (10 atoms, 3,200 k-points): 69 s on 4 vCPUs (Intel Xeon).", "r²SCAN single point with electric field gradients on a coarser k-mesh as a check (10 atoms, 1,400 k-points): 24 s on 4 vCPUs (Intel Xeon).", "r²SCAN single point (10 atoms, 640 k-points): 25 s on 4 vCPUs (AMD EPYC).", "Together these used 7.9 vCPU-minutes."]}}